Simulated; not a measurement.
{"step": "(CH3)3CNH2* → CH3C(CH2)(CH3)NH2* + H*", "covered_by": "PF3*, 3 in the cell, or 2.9 a nm²", "face": "Ru(0001)", "about": "Part of a network of reactions for the thermal atomic layer deposition of Ru on itself. The slab was cut from the crystal at rev-vdW-DF2's lattice (a = 2.711, c = 4.276 Å), and is 6.4 Å thick, with its lowest 50% of atoms held. In rev-vdW-DF2's tests of this slab with Cl, CO and an adatom, a finer k-mesh than the energies' moved an energy of adsorption by up to 0.01 eV (0.5%), a wider cell (where the site was the same) by 0.01 eV (0.6%), and more held layers by 0.07 eV (3.3%), where the percentages are of those energies' mean size.", "method": "Plane-wave PAW DFT in our DFT code. rev-vdW-DF2 made the structures and vibrations, from starts that learned potentials proposed, and r²SCAN+rVV10, optB88-vdW and RPBE are single points on those structures. optB88-vdW is close kin to rev-vdW-DF2, so their agreement shows little. RPBE has no dispersion, so it binds large fragments too weakly, to the slab and to each other. A star marks what is adsorbed. Energies are electronic, with no zero-point energy unless they say so. PET-MAD ran with D3 dispersion. The slab is Ru64, with its lowest 32 atoms held, in a cell of 1.02 nm² by 25 Å, with a dipole correction. Its k-mesh is 2×2 shifted for structures and 3×3 shifted for energies, which are extrapolated from a Gaussian smearing of 0.2 eV. Each energy had a search for lower electronic states. rev-vdW-DF2's also tested for a magnet, and the other methods have spin only where it found one. In a bond or a structure the slab's atoms are marked (s) and the layer's (l), and z is from the slab's highest atom under the layer alone. Atoms count as bonded within 1.22 times the sum of their covalent radii plus 0.1 Å, and hollows of different stacking aren't told apart. Wavenumbers are with the slab held still, so by the reduced mass the stretch of a bond to one of its atoms is too low, by up to about half where that atom is much the lighter. The layer is held still too, so the stretch of a heavy atom's bond to one of its light atoms can be several times too low. The layer's copies are spectators, and whatever the equation names is added to them. Every structure has that same count, which stay whole on the slab but are arranged anew, and its energy is taken against the layer alone, as its own search arranged it, which needn't be the lowest way. What is added can squeeze the spectators into the rest of a small cell, which can cost more than on a wide face at this coverage. Only a metal atom that is added, bare or in a complex, may bond to spectators, and not if one of its ligands is their like. Any other bond to one counts as another species, and so as another step. Whether such a layer would form, or last at a process's temperature, isn't tested here. Each reactant and product is at its lowest found, in a cell of its own with the whole layer.", "the_layer_alone_in_rev-vdW-DF2": {"copies_by_their_bonds": {"P to 1 Ru": 3}}, "search": "The learned potential PET-MAD began 18 scans and 40 guesses with the bonds half made, tried tops in 64 further arrangements of the spectators, and refined the lowest. DFT tried 3 of its lowest paths, and a lower one may exist. Moves between sites, of the spectators too, are taken to be faster than the step.", "known_errors": ["Against 15 barriers of small molecules on Ru, Rh, Ir and NiAl, derived from measurements (three are those of functionals that match molecular beams, one of them RPBE), the mean absolute error was 0.41 eV (46% of the mean size) in rev-vdW-DF2, 0.50 (55%) in r²SCAN+rVV10, 0.35 (39%) in optB88-vdW and 0.16 (18%) in RPBE. On average rev-vdW-DF2 put the 7 from the gas 0.56 eV (77%) too low, the 5 splittings on the surface 0.29 eV (31%) too low and the 3 recombinations 0.28 eV (22%) too high. In rev-vdW-DF2, 29 differences between them of over 0.2 eV (0.87 on average) were 58% off, and 86% had the right sign. So rev-vdW-DF2 missed our pass mark (0.2 eV and 25%, with differences under 50% off and 85% right in sign). RPBE met it. Trends between faces are barely tested. No measured case had a halogen, a precursor or a large ligand, or was on Mo or a silicide.", "That check is of clean faces. Among spectators only two values were checked, water's binding among O on Ru and CO's barrier to burning among O on Rh (with 0.44 of a layer, against the measured 0.5), and the mean absolute error was 0.18 eV (20% of the mean size) in rev-vdW-DF2, 0.33 (37%) in r²SCAN+rVV10, 0.18 (21%) in optB88-vdW and 0.27 (30%) in RPBE. These are too few for a pass.", "A lower arrangement may exist. A fragment that is no step's reactant has seldom had such a start.", "Of 161 random states and tops on covered faces, a search twice as long from another seed found one lower by over 0.1 eV for 29 (18%), by 1.12 eV at most, and only a higher one for 25. It found one for 1 of the 2 that had none.", "In 14 random cases with no spin in the narrower cells, VASP's r²SCAN+rVV10 gave the saddles' heights over their two ends within 0.008 eV of this program's on average (1.0% of their mean size), and 0.04 eV at worst."], "outcome": "The top is a saddle that was converged on DFT's forces, with a negative curvature along its mode. DFT relaxations from its two sides gave the structures before and after it. Those could stop at 0.05 eV/Å, so either may be a shelf and no true minimum.", "top_above_the_reactants_eV": {"covered": {"rev-vdW-DF2": 0.72, "r²SCAN+rVV10": 0.7, "optB88-vdW": 0.86, "RPBE": 1.08, "range": "0.38 eV, 45% of their mean size (0.16 eV without RPBE)"}, "clean": {"rev-vdW-DF2": 0.57, "r²SCAN+rVV10": 0.56, "optB88-vdW": 0.69, "RPBE": 0.85}}, "top_above_the_free_molecule_eV": {"covered": {"rev-vdW-DF2": -0.96, "r²SCAN+rVV10": -1.15, "optB88-vdW": -0.96, "RPBE": 0.79, "range": "1.94 eV, 201% of their mean size (0.19 eV without RPBE)", "signs": "differ, but only by RPBE's"}, "clean": {"rev-vdW-DF2": -0.86, "r²SCAN+rVV10": -1.09, "optB88-vdW": -0.79, "RPBE": 0.54}}, "rise_of_the_top_from_the_clean_face_eV": {"rev-vdW-DF2": -0.1, "r²SCAN+rVV10": -0.05, "optB88-vdW": -0.17, "RPBE": 0.24, "range": "0.41 eV, 293% of their mean size (0.12 eV without RPBE)", "signs": "differ, but only by RPBE's"}, "rates": {"about": "By transition-state theory, at kT/h over the highest in free energy of the top and the two sides, with no tunnelling, diffusion or count of equivalent paths. Where two fragments meet, a constant is per site, and is to be multiplied by both coverages. The adsorbate's atoms vibrate harmonically on a rigid slab, with imaginary modes and those under 50 cm⁻¹ raised to that, which understates the entropy of what is loosely bound. They leave out the layer's own vibrations and the entropy of its arrangements. The products apart have no energy here, so no rise to them is counted.", "°C": [200, 300, 400], "forward": {"rev-vdW-DF2_zero_point_change_to_the_top_eV": -0.15, "rev-vdW-DF2_prefactor_over_the_top_at_300_°C_per_s": "1.1e+12", "log10_rate_constant_per_s": {"rev-vdW-DF2": [6.0, 7.1, 7.8], "r²SCAN+rVV10": [6.1, 7.2, 7.9], "optB88-vdW": [4.5, 5.8, 6.8], "RPBE": [2.1, 3.8, 5.1], "range": [4.0, 3.4, 2.8], "range_without_RPBE": [1.6, 1.4, 1.1]}}, "from_the_gas": {"about": "Of an ideal gas that is trapped at every collision, and then either leaves or takes this step, on 15 sites a nm². It assumes a free way to where the path begins, which may be a ready hole in the layer, so the real chance may be orders of magnitude lower.", "collisions_per_site_and_s_at_10_Pa": [9400.0, 8600.0, 7900.0], "log10_chance_per_collision_if_the_way_in_is_free": {"rev-vdW-DF2": [0.0, 0.0, 0.0], "r²SCAN+rVV10": [0.0, 0.0, 0.0], "optB88-vdW": [0.0, 0.0, 0.0], "RPBE": [-12.9, -11.5, -10.4], "range": [12.9, 11.5, 10.4], "range_without_RPBE": [0.0, 0.0, 0.0]}}}, "in_rev-vdW-DF2": {"apart": {"(CH3)3CNH2*": "N to 1 Ru", "H*": "H to 3 Ru"}, "along_the_path": {"before": {"eV_against_the_top_on_the_structures_mesh": -0.73, "parting_C6–H7_Å": 1.11, "bonded": "N to 1 Ru"}, "top": {"eV_against_the_top_on_the_structures_mesh": 0.0, "parting_C6–H7_Å": 1.59, "bonded": "C to 1 Ru; H to 1 Ru; N to 1 Ru"}, "after": {"eV_against_the_top_on_the_structures_mesh": -0.81, "parting_C6–H7_Å": 2.87, "bonded": "C to 2 Ru; H to 3 Ru; H to 1 Ru; N to 1 Ru"}}, "at_the_top": {"bonds_to_the_slab_Å": {"C6–Ru(s)": [2.31], "H7–Ru(s)": [1.69], "N14–Ru(s)": [2.19]}, "own_bonds_Å": {"C1–C5": 1.52, "C5–C6": 1.53, "C5–C10": 1.54, "C5–N14": 1.5}, "bader_charge_e": 0.06, "bader_charges_e": {"C1": 0.01, "C5": 0.32, "C6": -0.17, "C10": 0.01, "N14": -0.97}, "work_function_eV": {"the_layer_alone": 5.68, "with_it": 4.75}, "wavenumbers_cm-1": "936i 74 98 113 140 209 220 243 292 351 359 403 419 503 556 589 732 762 888 901 933 974 1020 1065 1090 1108 1167 1221 1305 1350 1369 1395 1401 1425 1442 1449 1563 1721 2805 2937 2965 2978 3007 3021 3037 3041 3275 3352", "to_the_nearest_spectators_Å": ["H9–F(l) 2.40", "H4–F(l) 2.59", "H8–P(l) 2.81"], "structure_Å": "C1 0.00 0.00 3.19; H2 0.95 -0.20 3.72; H3 0.05 -0.56 2.23; H4 -0.83 -0.41 3.78; C5 -0.20 1.49 2.95; C6 -1.53 1.80 2.27; H7 -1.60 0.62 1.21; H8 -2.34 1.32 2.84; H9 -1.73 2.88 2.29; C10 -0.16 2.23 4.30; H11 -0.26 3.32 4.16; H12 0.79 2.03 4.82; H13 -0.98 1.89 4.95; N14 0.93 1.99 2.11; H15 1.01 3.01 2.24; H16 1.82 1.61 2.46; Ru(s) -1.82 1.76 -0.02; Ru(s) 0.90 1.76 -0.07; F(l) -1.88 5.16 3.05; F(l) -2.71 -2.04 3.05; P(l) -5.02 1.81 2.15"}}, "doubts": ["The barrier to getting through the layer from the gas has no estimate here, and may be what limits this step."], "run_times": ["a search for a fragment's layers with the learned potential PET-MAD (96 atoms): 1,696 s on 16 vCPUs (AMD EPYC).", "anneals by molecular dynamics, and relaxations with a learned potential, and not DFT (76 atoms): 89 s on one shared H100.", "relaxations with a learned potential, and not DFT (76 atoms): 2 s on one shared H100.", "rev-vdW-DF2 relaxation of a slab in our DFT code, 4 runs (76 atoms): 71 to 138 s each on 16 vCPUs (AMD EPYC).", "rev-vdW-DF2 single point on a slab in our DFT code, with a search for lower electronic states, 4 runs (76 to 92 atoms): 37 to 569 s each on 16 vCPUs (AMD EPYC, Intel Xeon).", "a search for a fragment's poses with the learned potential PET-MAD (80 atoms): 494 s on 16 vCPUs (AMD EPYC).", "a search for a step's saddles with the learned potential PET-MAD, 2 runs (80 to 92 atoms): 447 to 1,425 s each on 16 vCPUs (AMD EPYC, Intel Xeon).", "a search for a fragment's poses among spectators with the learned potential PET-MAD (92 atoms): 516 s on 16 vCPUs (AMD EPYC).", "rev-vdW-DF2 search for a saddle and its ends in our DFT code, with the learned potential PET-MAD choosing the steps (92 atoms): 1,408 s on 16 vCPUs (Intel Xeon).", "r²SCAN+rVV10 single point on a slab in our DFT code, with a search for lower electronic states, 2 runs (76 to 92 atoms): 176 to 485 s each on 16 vCPUs (AMD EPYC, Intel Xeon).", "optB88-vdW single point on a slab in our DFT code, with a search for lower electronic states, 2 runs (76 to 92 atoms): 54 to 181 s each on 16 vCPUs (AMD EPYC, Intel Xeon).", "RPBE single point on a slab in our DFT code, with a search for lower electronic states, 2 runs (76 to 92 atoms): 43 to 57 s each on 16 vCPUs (AMD EPYC).", "rev-vdW-DF2 force constants of an adsorbate by finite differences in our DFT code, 3 runs (92 atoms): 1,250 to 1,517 s each on 16 vCPUs (Intel Xeon)."]}